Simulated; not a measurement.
{"formula": "BaAgAuSnSe4", "space_group": "C2", "property": "effective masses", "method": {"name": "r²SCAN+rVV10 without spin–orbit coupling or phonons, as the bare bands' conductivity masses, averaged over each edge's carriers at 300 K", "program": "The DFT code and BoltzTraP2 26.3.1"}, "notes": ["A carrier's mass is the harmonic mean over directions.", "The distance to the next band is the least at one k-point, among the states within 0.1 eV of the edge.", "Spin–orbit coupling on its heavy atoms can change the masses markedly.", "Coordinates of k are in the reciprocal axes of the conventional cell.", "The remaining notes are on the crystal's structure and ground state.", "r²SCAN+rVV10 puts Cu's and Ag's filled d levels too high, so such a compound's gap is typically 0.6 to 1.1 eV too narrow, and can close."], "caution": "Some of these results are doubtful; see the notes after them.", "values": {"electron_mass_mₑ": 0.36, "electron_masses_by_direction_mₑ": {"at 12° from c": 0.25, "at 12° from the normal to the bc plane": 0.39, "along b": 0.57}, "electron_density_of_states_mass_mₑ": 0.38, "effective_density_of_conduction_states_at_300_K_per_cm3": 5.9e+18, "conduction_bottom_at": "Γ", "distance_to_the_next_conduction_band_eV": 1.4, "hole_mass_mₑ": 0.38, "hole_masses_by_direction_mₑ": {"at 17° from the normal to the bc plane": 0.22, "along b": 0.53, "at 17° from c": 0.7}, "hole_density_of_states_mass_mₑ": 0.43, "effective_density_of_valence_states_at_300_K_per_cm3": 7e+18, "valence_top_at": "zone-boundary point k = (0, 1, 0)", "distance_to_the_next_valence_band_eV": 1.53}, "structure": {"cell": {"a": 10.157, "b": 8.412, "c": 7.007, "beta": 130.7}, "sites": [["Ag", "2a", 0, 0, 0], ["Ba", "2b", 0, 0.3293, 0.5], ["Au", "2a", 0, 0.6582, 0], ["Sn", "2b", 0, 0.8307, 0.5], ["Se", "4c", 0.189, 0.6562, 0.896], ["Se", "4c", 0.1906, 0.0087, 0.4785]], "relaxed_in": "r²SCAN+rVV10", "starting_structure": "a calculated one from the Open Quantum Materials Database"}, "ground_state": {"method": "r²SCAN+rVV10", "program": "dft", "energy_above_hull_meV_per_atom": 13, "magnetic_order": "none"}, "notes_on_the_results": {"notes": ["The gap of these bands, 0.50 eV, is well under HSE06's with spin–orbit coupling, 0.95, so a light band's mass is probably too light."], "on_the_method": {"known_error": "These bands' gap is far from HSE06's, which our tests don't cover, and a light band's mass can then be off by a factor of two or more."}}, "run_times": {"this_property": ["r²SCAN+rVV10 single point with band energies, 6 runs (8 atoms, 100 k-points): from 13 s (bands at 76 k-points) to 24 s (bands at 223 k-points) on 16 vCPUs (AMD EPYC), summing to 1.8 min.", "BoltzTraP2, band interpolation and Boltzmann transport (8 atoms, 2 bands, 592 irreducible k-points): 32 s on 4 vCPUs (AMD EPYC).", "Together these used 30 vCPU-minutes."]}}